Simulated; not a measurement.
{"formula": "C6H8CdI2N4", "space_group": "C2/c", "property": "surface energy and band edges", "of": {"face": "(0 0 1)", "termination": "H, with CH at 1.00 Å beneath it as cut"}, "method": {"name": "r²SCAN+rVV10 on a slab, with HSE06 for the band edges that are marked so", "program": "dft", "known_error": "In our tests on ten faces, ionisation energies were on average 0.4 eV off in HSE06 and 0.8 in r²SCAN, and up to 1.1 and 1.7 too low (MgO), and seven faces' affinities 0.3 and 0.4 eV off on average, and up to 0.9 and 1.2; the surface energy is untested."}, "notes": ["Layers, chains or molecules can stay where the learned potential left them, with forces under the limit, so the outer atoms' moves are unsure.", "The cut isn't flat, but goes round some atoms.", "The cut breaks no bond between nearest neighbours.", "The slab is bare and stoichiometric. A learned potential (PET-OMat) chose its cut and starting positions, from which r²SCAN+rVV10 relaxed it, with its middle held. A reconstruction may have been missed.", "The values leave out spin–orbit coupling.", "The remaining notes are on the crystal's structure and ground state.", "The gap in r²SCAN+rVV10 is typically 20 to 30% too narrow, by our tests."], "structure": {"cell": {"a": 18.394, "b": 4.194, "c": 14.692, "beta": 94.44}, "sites": [["Cd", "4e", 0, 0.0557, 0.25], ["C", "8f", 0.1711, 0.1839, 0.1931], ["C", "8f", 0.1759, 0.0485, 0.559], ["C", "8f", 0.2169, 0.1331, 0.1227], ["N", "8f", 0.1066, 0.0433, 0.1739], ["N", "8f", 0.1108, 0.0958, 0.5922], ["H", "8f", 0.0677, 0.2232, 0.5643], ["H", "8f", 0.181, 0.3159, 0.2559], ["H", "8f", 0.1872, 0.1455, 0.4937], ["H", "8f", 0.2278, 0.2851, 0.8811], ["I", "8f", 0.0621, 0.4514, 0.8792]], "relaxed_in": "r²SCAN+rVV10", "starting_structure": "a measured one from the Crystallography Open Database", "slab": {"atoms": 84, "thickness_A": 29.3, "surface_cell": {"a": 4.19, "b": 9.43, "gamma": 102.8}}}, "values": {"surface_energy_J_per_m2": 0.13, "ionisation_energy_eV": 5.21, "electron_affinity_eV": 1.41, "ionisation_energy_hse06_eV": 5.52, "electron_affinity_hse06_eV": 1.09, "gap_at_face_eV": 3.8, "tensile_surface_stress_averaged_over_directions_N_per_m": 0.0, "outer_atoms_move_out_from_slab_middle_A": {"H": -0.11}}, "ground_state": {"method": "r²SCAN+rVV10", "program": "dft", "energy_above_hull_meV_per_atom": 221, "magnetic_order": "none"}, "run_times": {"this_property": ["The learned potential PET-OMat, first guess at the structure, which DFT may not use (42 atoms): 21 s on 4 vCPUs (AMD EPYC).", "The learned potential PET-OMat, screening and relaxations of candidate slabs, 4 runs: from 2.7 min (at most 128 atoms, 1 face) to 20 min (at most 128 atoms, 13 faces) on 16 vCPUs (AMD EPYC), summing to 38 min.", "r²SCAN+rVV10 relaxation in a fixed cell, 6 runs (cell with vacuum): from 35 s (42 atoms, 8 k-points, 6 steps) to 2.0 min (84 atoms, 8 k-points, 16 steps) on 16 vCPUs, summing to 7.3 min.", "r²SCAN+rVV10 single point, 12 runs: from 8 s (42 atoms, 30 k-points) to 74 s (126 atoms, 10 k-points, cell with vacuum) on 16 vCPUs, summing to 4.3 min.", "r²SCAN+rVV10 single point with band energies, 4 runs: from 6 s (42 atoms, 15 k-points, bands at 1 k-point) to 2.8 min (126 atoms, 10 k-points, bands at 21 k-points, cell with vacuum) on 16 vCPUs, summing to 7.0 min.", "r²SCAN+rVV10 single point with band energies (42 atoms, 10 k-points, bands at 1 k-point): 27 s on 4 vCPUs (Intel Xeon).", "HSE06 single point with band energies (42 atoms, 10 k-points, bands at 4 k-points): 28 s on 16 vCPUs (AMD EPYC).", "HSE06 single point, 3 runs (cell with vacuum): from 35 s (42 atoms, 6 k-points) to 4.1 min (84 atoms, 3 k-points) on 16 vCPUs, summing to 5.7 min.", "Together these used 17 vCPU-hours.", "These runs were for 3 cuts of its faces together."]}}